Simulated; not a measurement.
{"formula": "KEuPSe4", "space_group": "P2_1/m", "property": "relaxed structure and ground state", "method": {"name": "r²SCAN+D4", "program": "dft", "in_general": "The crystal is relaxed with density functional theory in a plane-wave PAW code, using r²SCAN+D4, with spin. That is r²SCAN, a meta-GGA functional, with the D4 correction for dispersion forces. DFT starts from a learned potential's guess (PET-MAD or PET-OMat) where that lies near the starting structure, and from the starting structure too where the guess goes far. A few collinear magnetic orders are tried wherever a moment survives, and the relaxation keeps the starting symmetry unless such an order lowers it. All this is at 0 K, for perfectly ordered crystals, without zero-point energy, spin–orbit coupling or a Hubbard U. D4 adds an attraction between pairs of atoms, whose strength goes by their elements, their numbers of neighbours and their estimated charges, and a term for triples. For many elements the pairs' strength can change abruptly with the number of neighbours, which put steps of up to 40 meV per atom in the energies of their measured crystals as we scaled the cells. Such steps turned up with Be, Na, Mg, K, Ca, Cr, Mn, Fe, Co, Ni, Rb, Sr, Tc, Ru, Pd, In, Sn, Cs, Ba, Eu, Re, Os, Tl and Pb, though seldom with some of them. Smaller ones, of up to about 7 meV per atom, also turned up with some of the other elements, most often Mo and W.", "caveats": ["r²SCAN can make the volume of a compound of divalent Eu 5% too small. It also binds trivalent Eu too weakly, by about 0.6 eV for each Eu atom beyond its usual error, in our test against measurement.", "The ground state's runs didn't search the filling of the open d or f shell, so a state of lower energy, perhaps with a gap, may have been missed."]}, "notes": ["r²SCAN can make the volume of a compound of divalent Eu 5% too small. It also binds trivalent Eu too weakly, by about 0.6 eV for each Eu atom beyond its usual error, in our test against measurement.", "The dispersion term of r²SCAN+D4 can change abruptly with an atom's number of neighbours. As we scaled measured crystals' cells, this put steps of up to 12 meV per atom in the energies of some with K, and of up to 4 meV per atom in the energies of some with Eu. We didn't check this crystal or its elements' references for such a step. One could make its cell and energy wrong."], "caution": "Some of these results are doubtful; see the notes after them.", "structure": {"cell": {"a": 6.834, "b": 6.925, "c": 8.956, "beta": 107.6}, "sites": [["K", "2e", 0.2293, 0.25, 0.4323], ["Eu", "2e", 0.271, 0.25, 0.9509], ["P", "2e", 0.7034, 0.25, 0.806], ["Se", "2e", 0.8793, 0.25, 0.058], ["Se", "2e", 0.9025, 0.25, 0.6536], ["Se", "4f", 0.4964, 0.5032, 0.7601]], "relaxed_in": "r²SCAN+D4", "starting_structure": "a measured one from the Crystallography Open Database", "before_relaxation": {"space_group": "P2_1/m", "cell": {"a": 6.847, "b": 6.952, "c": 9.044, "beta": 107.68}, "sites": [["K", "2e", 0.2265, 0.25, 0.4305], ["Eu", "2e", 0.2713, 0.25, 0.9525], ["P", "2e", 0.6985, 0.25, 0.8037], ["Se", "2e", 0.8702, 0.25, 0.0529], ["Se", "2e", 0.9007, 0.25, 0.655], ["Se", "4f", 0.4951, 0.5018, 0.7558]]}}, "values": {"volume_Å3_per_atom": 28.86, "density_g_per_cm3": 4.42, "formation_energy_eV_per_atom": -1.151, "band_gap_eV": 0.08, "least_direct_gap_eV": 0.19, "magnetic_order": "ferromagnetic", "net_spin_moment_μB_per_formula_unit": 7.0, "largest_atomic_spin_moment_μB": 6.85}, "measured": ["Measured at 173 K: a = 6.847 Å, b = 6.952 Å, c = 9.044 Å and β = 107.68° (Aitken et al., Inorganic Chemistry, 2000; COD 4320829). The relaxed volume is 1.5% smaller. In the measured cell, the relaxed fractional coordinates put every atom within 0.07 Å of its measured place."], "notes_on_the_results": {"notes": ["Relaxed KEuPSe₄: space group P2_1/m, 14 atoms in the primitive cell, 28.86 Å³ per atom, 4.42 g/cm³", "Neighbours: K has 8 Se at 3.37 to 3.60 Å. Eu has 8 Se (6 at 3.06 to 3.16 and 2 at 3.61 Å) [1 more Se at 3.97 Å]. P has 4 Se (1 at 2.20 and 3 at 2.21 Å). Se1 has 1 P at 2.21 Å, 3 Eu (1 at 3.10 and 2 at 3.61 Å) and 1 K at 3.48 Å. Se2 has 1 P at 2.20 Å, 1 Eu at 3.06 Å and 3 K (1 at 3.40 and 2 at 3.60 Å). Se3 has 1 P at 2.21 Å, 2 Eu at 3.11 and 3.16 Å and 2 K at 3.37 and 3.43 Å. The shortest Eu–P distance is 3.57 Å and K–P 3.89 Å.", "DFT ends in this structure both from the starting structure and from a learned potential's guess.", "Formation energy: −1.151 eV per atom, from bcc K (space group Im-3m), distorted bcc Eu (space group Cmme, antiferromagnetic in r²SCAN+D4), black P (space group Cmce; measured enthalpies usually start from red P or else from white P, which lies higher) and trigonal Se (space group P3_121).", "Magnetism: undecided, since the lowest states are too close to rank with confidence. One has opposed spins and no net moment, and the results here are for another, which is ferromagnetic, with a net moment of 7.00 μB per formula unit (μ₀M = 0.404 T). The pairs that Se bridges at over 140° are Eu–Se–Eu at 6.83 Å (150°) and 6.93 Å (148°). The moments within atomic spheres, whose radii are about 0.4 of each atom's shortest bond and so grow with it, are Eu 6.85 μB.", "No state is clearly lower than this one, of those found from ten collinear starts. On the structure relaxed from parallel spins, rougher runs with fewer k-points give the states these energies in meV per Eu, by the share of Eu–Eu pairs that are opposed: half at 4.57 Å, half at 5.33 Å, none at 6.83 Å, all at 6.93 Å and half at 8.54 Å, −0.2; none at 4.57 Å, none at 5.33 Å, none at 6.83 Å, none at 6.93 Å and all at 8.54 Å, −0.1; parallel, 0; half at 4.57 Å, half at 5.33 Å, all at 6.83 Å, all at 6.93 Å and half at 8.54 Å, 0.0. With the full k-points, and relaxed only where that promised a gain, the best other state lies 0.1 meV per Eu lower. That is within these runs' error, and here parallel spins are shown. The list leaves out further states, from +0.1 up.", "Band gap (r²SCAN+D4): 0.08 eV, from the top of the valence bands at Γ in the majority spin to the bottom of the conduction bands at the zone-boundary point k = (0.5, 0, 0) in the other. The least direct gap within one spin is 0.19 eV, at the zone-boundary point k = (0.5, 0, 0). But r²SCAN puts europium's filled 4f states too high, so the real gap may be much wider. Here k is in the reciprocal axes of the conventional cell."], "on_the_method": {"caveats": ["The least direct gap within one spin is 0.19 eV, at the zone-boundary point k = (0.5, 0, 0). But r²SCAN puts europium's filled 4f states too high, so the real gap may be much wider."]}}, "run_times": {"this_calculation": ["r²SCAN+D4 single point, 2 runs (14 atoms, 24 k-points, spin-polarised): 33 to 34 s each on 4 vCPUs (Intel Xeon).", "r²SCAN+D4 single point, 19 runs (spin-polarised): from 11 s (14 atoms, 96 k-points, light settings) to 93 s (28 atoms, 120 k-points) on 16 vCPUs, summing to 9.8 min.", "r²SCAN+D4 relaxation, 2 runs (14 atoms, spin-polarised): 34 s (24 k-points, 5 steps) and 56 s (54 k-points, 7 steps) on 16 vCPUs (AMD EPYC).", "r²SCAN+D4 single point with band energies, 3 runs (14 atoms, 240 k-points, spin-polarised): from 23 s (bands at 10 k-points) to 54 s (bands at 180 k-points) on 16 vCPUs (AMD EPYC), summing to 2.0 min.", "Together these used 3.6 vCPU-hours."]}}